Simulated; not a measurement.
{"formula": "Yb2Cu2Al", "space_group": "Immm", "property": "optical response and colour of a metal", "method": {"name": "r²SCAN", "program": "dft", "known_error": "In our tests on 21 metals, its reflectance near 633 nm missed the measured one by 4 percentage points in the median, but by 19 to 28 in copper, TiN and AuAl₂, and in an earlier test by 38 in VN."}, "notes": ["The spectrum is that of independent particles, without local fields or spin–orbit coupling. The free electrons' damping isn't calculated, but taken as 0.1 eV. The transitions between bands are smeared by 0.1 eV, and their lifetimes, which would smooth peaks and dips, are left out.", "A reflectance is a flat surface's at normal incidence, and the colour is that of its mirror reflection in daylight. They and ε are means over polarisations. The film is free-standing and has that mean ε, and the sunlight is AM1.5G. The sphere is far smaller than the wavelength, and a value for a range is a mean over photon energy.", "r²SCAN puts the filled d bands of Cu too high, so any transitions from them begin too low, in a true metal by some tenths of an eV. Correlation, which makes the electrons of a narrow f band heavier, is left out, so the real plasma energies are probably lower. r²SCAN misplaces the f levels of Yb, so the transitions from or to them are unreliable.", "The lowest plasmon is taken as the first energy at which ε₁ rises through zero with an ε₂ under 2, or under 5 if that zero is sharp. The strongest peak of energy loss can lie far higher. Over 8 eV ε₁ often grazes zero, so the plasmon can be many eV wide, and another zero could have counted. Its energy hasn't been tested against measurement.", "The remaining notes are on the crystal's structure and ground state.", "r²SCAN binds trivalent Yb too weakly, by about 0.6 eV for each Yb atom beyond its usual error, and divalent YbCl₂ by 0.4, in our tests against measurement. It also puts Yb's filled 4f levels too high, which narrows the gap of a compound of divalent Yb or closes it."], "caution": "The crystal's structure or ground state is in some doubt; see the notes after the results.", "structure": {"cell": {"a": 4.219, "b": 5.43, "c": 8.583}, "sites": [["Yb", "4i", 0, 0, 0.299], ["Cu", "4g", 0, 0.2673, 0], ["Al", "2b", 0, 0.5, 0.5]], "relaxed_in": "r²SCAN", "starting_structure": "a calculated one from the Alexandria database"}, "values": {"unscreened_plasma_energy_of_free_electrons_eV": 3.57, "least_unscreened_plasma_energy_over_polarisations_eV": 3.27, "polarisation_of_plasmon_and_onset": "along a", "lowest_plasmon_eV": 13.33, "interband_onset_eV": null, "reflectance_percent": {"450 nm": 67, "550 nm": 71, "633 nm": 71, "650 nm": 71}, "permittivity_at_633_nm": {"ε1": -14, "ε2": 16}, "interband_ε2": {"0.5 eV": 80, "0.75 eV": 83, "1 eV": 47, "1.25 eV": 39, "1.5 eV": 28, "2 eV": 16, "3 eV": 4.9, "5 eV": 5.3}, "plasmonic_quality_−ε1/ε2_at_633_nm": 0.86, "colour_CIELAB": {"L*": 87, "a*": -1, "b*": 3, "C*": 3}, "sunlight_absorbed_by_an_opaque_piece_percent": 30, "daylight_through_a_10_nm_film_percent": 30, "width_of_hyperbolic_range_eV": 0.0, "absorption_of_a_small_sphere_in_water_um2_per_um3": {"400 to 700 nm": 26, "700 to 1350 nm": 3.7}, "mean_interband_ε2_from_800_to_2500_nm": 54}, "ground_state": {"method": "r²SCAN", "program": "dft", "energy_above_hull_meV_per_atom": 0, "magnetic_order": "none"}, "notes_on_the_results": {"notes": ["The free electrons' plasma energy is 3.57 eV (4.1 along a, 3.3 along b and 3.3 along c). The plasmon is given for light polarised along a, where the crystal conducts best. That polarisation's ε₁ first rises through zero at 0.59 eV, but with an ε₂ of 96 that is too damped to count as a plasmon. The lowest zero that is sharp, or has little loss, is the plasmon at 13.33 eV.", "Up to 8 eV, the mean ε₂ of the transitions between bands has a local peak of 6.0 at 4.5 eV. For light polarised along a, the ε₂ of the transitions between bands is already over 1 at 0.3 eV, the lowest energy that is looked at, so no onset is given. A clear window, in which it stays under 1 just above the plasmon, is looked for only where the plasmon lies under 5 eV.", "At 633 nm, by axis, ε is −16 + 10i along a, −19 + 24i along b and −7.1 + 15i along c. Depending on the polarisation, it reflects 79% along a, 74% along b and 60% along c, a contrast of 19 points.", "Between 0.5 and 5 eV, a small sphere of it in water absorbs with its most prominent peak at 3.15 eV, where its cross-section for each volume is 76 μm² per μm³ and ε is −2.8 + 2.9i for the polarisation that absorbs most. The sphere's plasmon needs ε₁ near −3.5 and a small ε₂.", "From 3.57 eV to 4.61 eV, ε₁ is negative for one polarisation and positive for another, and that is the widest of several such stretches. But to count as hyperbolic it has to be larger in size than ε₂ in both, and no such range is 0.05 eV wide. Within that stretch it comes nearest at 3.80 eV, where ε is 1.5 + 4.3i along a, −3.9 + 4.0i along b and 0.78 + 5.0i along c.", "The remaining notes are on the crystal's structure and ground state.", "Spin–orbit coupling takes the ground state's density of states at the Fermi level from 0.85 to 1.90 per eV per atom. So large a change may come from a sharp peak, and is then unreliable."]}, "run_times": {"this_property": ["r²SCAN single point with independent-particle optics (5 atoms, 600 k-points, 85 bands, k·p interpolation between the k-points): 54 s on 4 vCPUs (AMD EPYC)."]}}